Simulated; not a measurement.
{"formula": "Ca3B2S6", "space_group": "C2/c", "property": "relaxed structure and formation energy", "method": {"name": "r²SCAN", "program": "dft", "known_error": "On compounds other than oxides and halides in our tests, it missed measured formation enthalpies by 0.06 eV per atom and volumes by 1.6% on average. Its competing phases and elements may have used any of our builds. Put on one zero, their energies agreed within 0.13 meV per atom in nine of ten, but about one magnetic run in fifty ended in another state."}, "notes": ["A learned potential took the relaxation's first steps, and DFT finished it. No distortion of lower symmetry was looked for, except any that an order of spins or orbitals brings, so the crystal may be unstable against one.", "The hull is built from a list of measured and predicted phases of these elements, in the same method. Most of those were relaxed by a learned potential and then loosely by DFT, which in a few left the potential's cell as it was.", "A label such as Ca1 counts that element's sites, in the structure's order.", "The formation energy is relative to fcc Ca, α-rhombohedral B and orthorhombic S₈.", "Our list of phases has no other structure of this formula, so none was compared.", "The gap in r²SCAN is typically 20 to 30% too narrow, by our tests."], "structure": {"cell": {"a": 9.696, "b": 6.46, "c": 14.965, "beta": 103.73}, "sites": [["Ca", "4e", 0, 0.0265, 0.25], ["Ca", "8f", 0.1627, 0.479, 0.5869], ["B", "8f", 0.1392, 0.3862, 0.8655], ["S", "8f", 0.0703, 0.1878, 0.9305], ["S", "8f", 0.1102, 0.346, 0.3941], ["S", "8f", 0.226, 0.2904, 0.7793]], "relaxed_in": "r²SCAN", "before_relaxation": {"source": "a guess, made by putting other elements into another crystal's structure, and relaxing or resizing it with learned potentials", "space_group": "C2/c", "cell": {"a": 9.777, "b": 6.434, "c": 14.96, "beta": 103.49}, "sites": [["Ca", "4e", 0, 0.0276, 0.25], ["Ca", "8f", 0.1634, 0.4811, 0.5861], ["B", "8f", 0.1378, 0.3907, 0.8647], ["S", "8f", 0.0712, 0.193, 0.932], ["S", "8f", 0.1094, 0.3393, 0.3929], ["S", "8f", 0.2223, 0.2923, 0.7778]]}}, "values": {"formation_energy_eV_per_atom": -1.534, "energy_above_hull_meV_per_atom": 35, "cohesive_energy_eV_per_atom": 4.84, "band_gap_eV": 2.55, "gap_is_direct": false, "least_direct_gap_eV": 2.57, "density_g_per_cm3": 2.44, "volume_Å3_per_atom": 20.69, "magnetic_order": "none", "dimensions_of_bonding": 3, "is_polar": false, "nearest_neighbours_Å": {"B–S": 1.81, "Ca–S": 2.86}, "neighbours": {"Ca1": "8 S at 2.95 to 3.03 Å", "Ca2": "8 S at 2.86 to 3.15 Å", "B": "3 S (1 at 1.81, 1 at 1.82 and 1 at 1.83 Å)", "S1": "1 B at 1.83 Å and 4 Ca at 2.90 to 3.15 Å", "S2": "1 B at 1.82 Å and 4 Ca at 2.94 to 3.01 Å", "S3": "1 B at 1.81 Å and 4 Ca at 2.86 to 3.05 Å"}, "shortest_distances_of_other_pairs_Å": {"Ca–B": 3.23, "Ca–Ca": 3.59}, "lowest_mixture_of_other_formulas": [{"formula": "CaS", "space_group": "Fm-3m", "share_of_atoms": 0.545, "formation_energy_eV_per_atom": -2.461, "structure_is_from": "the Materials Project"}, {"formula": "B2S3", "space_group": "Cm", "share_of_atoms": 0.455, "formation_energy_eV_per_atom": -0.5, "structure_is_from": "our own calculations"}], "energy_above_that_mixture_meV_per_atom": 35}, "notes_on_the_results": {"notes": ["Through its 8 S, Ca1 shares faces with 2 Ca, edges with 4 Ca and 2 B, and corners with 8 Ca and 4 B. Through its 8 S, Ca2 shares faces with 2 Ca, edges with 4 Ca and 3 B, and corners with 8 Ca and 2 B. Through its 3 S, B shares edges with 4 Ca, and corners with 4 Ca.", "The relaxed crystal is itself among the listed phases, one built by analogy with a form of Sr₃B₂S₆.", "No moments survive from a start with parallel spins.", "The band gap is indirect, from a point near k = (0.38, 0, 0.33) to a point near k = (0.57, 0, 0.22). At their nearest, the two edges' k-points lie 0.12 Å⁻¹ apart. The least direct gap lies at a point near k = (0.54, 0, −0.59). Here k is in the reciprocal axes of the conventional cell."]}, "run_times": {"relaxation_and_ground_state": ["The learned potential PET-MAD, first guess at the structure, which DFT may not use (22 atoms): 13 s on 4 vCPUs (Intel Xeon).", "r²SCAN single point (22 atoms, 24 k-points, spin-polarised): 25 s on 4 vCPUs (AMD EPYC).", "r²SCAN single point (22 atoms, 100 k-points): 10 s on 16 vCPUs (AMD EPYC).", "r²SCAN relaxation (22 atoms, 24 k-points, 5 steps): 11 s on 16 vCPUs (AMD EPYC).", "r²SCAN single point with band energies, 3 runs (22 atoms, 24 k-points): from 8 s (bands at 15 k-points) to 15 s (bands at 80 k-points) on 16 vCPUs (AMD EPYC), summing to 37 s.", "Together these used 18 vCPU-minutes."]}}